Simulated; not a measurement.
{"material": "amorphous Si₉₅Al₅ oxynitride with 50% N", "family": "silicate glasses and oxynitrides", "design": {"base": "Si", "second": "Al", "second_percent": 5, "third": null, "third_percent": 0, "fourth": null, "fourth_percent": 0, "nitrogen": 50}, "nominal_atomic_percent": {"Al": 1.94, "N": 30.62, "O": 30.62, "Si": 36.82}, "method": "One cell of this glass, which learned potentials quenched from the melt and DFT then relaxed. One cell's values scatter about the glass's. Springs kept the hot anions from pairing. So fast a quench leaves more disorder than a real glass has, and the composition may really crystallise or unmix. VASP then calculated the cells in r²SCAN+rVV10 at one k-point, without spin. A cell counts as relaxed if no force is over 0.15 eV/Å. A learned potential proposes how the ions follow a strain or a field, and directions in which it slides are pinned. That can leave one cell's modulus a fifth too high. The moduli are Voigt's averages, an upper bound. Neighbours are counted within 1.32 times the cation's usual distance to its three nearest anions, and their means are over the cations. The mean bond length averages each kind of bond's median. The formation energy is from the elements' crystals and molecules, whose runs had their own cutoff and k-meshes, with no correction. The electrons' responses are plain r²SCAN's. The spectrum is of independent electrons on a finer mesh, with the empty bands raised by HSE06's shift. Tauc's line is fitted where α is 30,000 to 200,000 per cm, and no gap is given where it ends well below the cells' lowest transitions. The index is at 633 nm, from ε∞ in a finite field, with that spectrum's dispersion.", "check_against_measurements": {"summary": "Against measurements on dense films and bulk glasses of oxides and oxynitrides, this method's mean error, and its root-mean-square error in a change, were: density 1% low and 5% (45 cases); Young's modulus 18% low and 21% (29 cases); index 1% high and 3% (34 cases); dielectric constant κ 3% low and 37% (76 cases); Tauc gap 13% low and 23% (31 cases, and 1 with no value). Over amorphous materials of all sorts, they were 1% high and 2% for 50 bond lengths, and 1% high and 13% for 53 coordination numbers. No formation energy or thermal conductivity was compared.", "properties": {"density": {"bar": "met", "least_change_taken_as_resolved": "12%"}, "Young's modulus": {"bar": "missed, with an error in a change of 21% (23% among films), against a bar of 11% and 64% for predicting no change", "least_change_taken_as_resolved": "26%"}, "refractive index": {"bar": "missed, with an error in a change of 4.1% among films, against a bar of 3.5% and 19% for predicting no change", "least_change_taken_as_resolved": "7%"}, "dielectric constant κ": {"bar": "missed, with an error in a change of 37% (45% among films), against a bar of 15% and 90% for predicting no change", "least_change_taken_as_resolved": "57%"}, "Tauc gap": {"bar": "missed, with an error in a change of 23%, against a bar of 9% and 39% for predicting no change", "least_change_taken_as_resolved": "26%"}, "mean bond length": {"bar": "missed, with an error in a change of 2.7% among films, against a bar of 2% and 22% for predicting no change", "least_change_taken_as_resolved": "4%"}, "mean coordination number": {"bar": "missed, with an error in a change of 13% (15% among films), against a bar of 10% and 69% for predicting no change", "least_change_taken_as_resolved": "17%"}}}, "atoms_in_the_cell": {"Al": 2, "N": 30, "O": 30, "Si": 36}, "density_g_per_cm3": 2.973, "youngs_modulus_gpa": 197.183, "mean_coordination": 4.026, "mean_bond_length_angstrom": 1.707, "formation_energy_ev_per_atom": -1.925, "bulk_modulus_gpa": 133.621, "shear_modulus_gpa": 78.618, "failures": [], "structure_from_the_learned_potential": {"cubic_cell_side_angstrom": 10.334, "positions_angstrom": {"Al": [[3.985, 0.302, 4.077], [2.416, 1.031, 8.205]], "N": [[1.13, 1.394, 9.578], [4.765, 9.164, 3.441], [3.999, 0.192, 8.531], [9.783, 1.103, 4.936], [0.462, 2.84, 6.309], [6.186, 9.429, 9.902], [9.187, 8.122, 1.035], [0.84, 9.88, 1.249], [5.337, 3.92, 8.667], [1.979, 7.936, 4.818], [9.79, 7.921, 3.384], [4.795, 1.816, 3.401], [7.539, 4.32, 10.002], [2.811, 2.841, 7.738], [7.231, 5.958, 4.627], [8.772, 5.383, 2.025], [0.576, 4.051, 0.624], [2.615, 5.123, 6.048], [1.109, 5.776, 2.897], [7.32, 1.726, 4.473], [3.561, 5.672, 8.671], [0.073, 9.035, 9.135], [9.443, 6.234, 9.506], [6.666, 0.305, 2.011], [1.467, 6.925, 0.165], [1.604, 0.072, 6.766], [6.923, 7.641, 2.541], [4.518, 6.713, 4.117], [6.483, 6.594, 8.808], [7.589, 2.744, 7.459]], "O": [[1.133, 5.253, 8.227], [6.111, 5.259, 2.135], [1.932, 1.94, 1.768], [8.819, 3.853, 5.451], [5.293, 2.698, 5.972], [8.78, 0.477, 0.017], [7.414, 9.476, 4.383], [8.418, 5.27, 7.258], [9.371, 0.46, 7.425], [9.735, 3.613, 8.668], [3.455, 5.862, 1.053], [2.653, 7.88, 2.372], [8.011, 8.54, 7.973], [2.215, 7.645, 7.411], [5.407, 8.565, 7.417], [3.576, 10.325, 0.869], [2.784, 2.619, 5.03], [4.535, 4.347, 4.248], [7.182, 2.953, 2.043], [3.953, 8.086, 9.845], [2.413, 0.054, 3.389], [5.148, 5.729, 6.547], [10.06, 6.059, 5.237], [3.075, 3.288, 10.28], [9.149, 0.144, 2.751], [10.247, 3.375, 3.276], [6.347, 0.538, 6.917], [4.062, 10.33, 5.793], [10.216, 8.463, 6.482], [6.554, 1.74, 9.946]], "Si": [[2.302, 6.037, 7.459], [10.25, 7.638, 10.127], [6.522, 8.343, 8.579], [5.271, 5.568, 8.135], [6.426, 1.786, 2.931], [3.667, 3.726, 8.866], [3.149, 6.734, 10.033], [2.166, 3.417, 6.318], [6.139, 6.337, 3.418], [7.15, 0.362, 0.32], [8.57, 7.133, 2.315], [1.525, 8.72, 6.321], [4.392, 9.674, 9.948], [10.334, 4.628, 2.196], [9.051, 3.591, 7.2], [0.236, 0.986, 6.425], [1.619, 2.64, 0.36], [2.104, 6.507, 1.748], [6.7, 1.923, 6.156], [0.134, 4.841, 9.464], [7.931, 5.707, 9.002], [7.356, 4.468, 1.455], [0.62, 6.972, 4.164], [9.457, 9.186, 7.742], [4.366, 2.826, 4.638], [4.907, 10.109, 7.121], [0.077, 0.14, 10.127], [6.4, 9.191, 3.053], [3.524, 8.036, 3.747], [8.502, 5.579, 5.481], [6.787, 3.046, 9.037], [9.954, 9.188, 2.205], [8.411, 0.404, 4.175], [4.158, 5.532, 5.264], [2.255, 0.332, 1.822], [9.932, 2.786, 4.72]]}}, "structure_relaxed_by_dft": {"cubic_cell_side_angstrom": 10.316, "positions_angstrom": {"Al": [[3.979, 0.309, 4.07], [2.417, 1.036, 8.199]], "N": [[1.134, 1.394, 9.566], [4.756, 9.153, 3.432], [4.0, 0.192, 8.517], [9.771, 1.085, 4.926], [0.452, 2.838, 6.296], [6.179, 9.407, 9.883], [9.163, 8.109, 1.029], [0.844, 9.86, 1.244], [5.331, 3.91, 8.641], [1.975, 7.925, 4.815], [9.773, 7.911, 3.378], [4.786, 1.818, 3.386], [7.527, 4.307, 9.985], [2.802, 2.837, 7.716], [7.195, 5.923, 4.619], [8.758, 5.372, 2.018], [0.583, 4.044, 0.63], [2.603, 5.122, 6.03], [1.112, 5.762, 2.905], [7.318, 1.727, 4.466], [3.551, 5.657, 8.661], [0.078, 9.022, 9.114], [9.426, 6.225, 9.489], [6.662, 0.302, 2.009], [1.464, 6.908, 0.172], [1.606, 0.079, 6.763], [6.904, 7.622, 2.531], [4.501, 6.708, 4.099], [6.471, 6.581, 8.799], [7.577, 2.735, 7.44]], "O": [[1.125, 5.252, 8.21], [6.088, 5.244, 2.121], [1.93, 1.938, 1.782], [8.794, 3.845, 5.44], [5.272, 2.685, 5.958], [8.765, 0.475, 0.016], [7.404, 9.45, 4.379], [8.402, 5.266, 7.246], [9.351, 0.468, 7.416], [9.726, 3.604, 8.651], [3.456, 5.845, 1.062], [2.639, 7.881, 2.367], [8.002, 8.514, 7.952], [2.22, 7.641, 7.406], [5.398, 8.543, 7.394], [3.576, 10.31, 0.872], [2.772, 2.62, 5.006], [4.538, 4.35, 4.242], [7.178, 2.944, 2.037], [3.951, 8.065, 9.824], [2.406, 0.043, 3.395], [5.128, 5.74, 6.538], [10.032, 6.044, 5.231], [3.087, 3.264, 10.262], [9.14, 0.151, 2.739], [10.215, 3.37, 3.272], [6.339, 0.532, 6.901], [4.049, 10.305, 5.781], [10.198, 8.457, 6.461], [6.53, 1.73, 9.926]], "Si": [[2.297, 6.029, 7.444], [10.228, 7.626, 10.108], [6.513, 8.322, 8.559], [5.26, 5.562, 8.123], [6.416, 1.785, 2.921], [3.664, 3.71, 8.844], [3.142, 6.716, 10.019], [2.158, 3.416, 6.296], [6.117, 6.32, 3.406], [7.138, 0.358, 0.322], [8.549, 7.117, 2.307], [1.529, 8.714, 6.315], [4.391, 9.653, 9.932], [0.002, 4.621, 2.194], [9.037, 3.578, 7.189], [0.237, 0.982, 6.412], [1.623, 2.634, 0.369], [2.107, 6.496, 1.757], [6.688, 1.922, 6.141], [0.136, 4.833, 9.452], [7.919, 5.695, 8.988], [7.341, 4.459, 1.447], [0.614, 6.963, 4.164], [9.442, 9.174, 7.727], [4.356, 2.83, 4.617], [4.899, 10.089, 7.108], [0.08, 0.144, 10.105], [6.386, 9.169, 3.048], [3.51, 8.035, 3.742], [8.473, 5.565, 5.474], [6.778, 3.034, 9.018], [9.938, 9.171, 2.195], [8.398, 0.397, 4.164], [4.145, 5.536, 5.25], [2.253, 0.326, 1.824], [9.892, 2.77, 4.709]]}}, "run_times": ["melt and quench on the learned potential PET-MAD-S 1.6 (with VASP's single points, to correct its pressure), 6 runs (98 atoms): 2,689 to 7,415 s each on 4 vCPUs (AMD EPYC, Intel Xeon).", "r²SCAN+rVV10 relaxation in VASP, 6 runs (98 atoms): 260 to 406 s each on 16 vCPUs (AMD EPYC).", "r²SCAN response to a field in VASP, 4 runs (98 atoms): 749 to 1,140 s each on 16 vCPUs (AMD EPYC).", "r²SCAN+rVV10 force constants in VASP, 4 runs (98 atoms): 375 to 517 s each on 16 vCPUs (AMD EPYC).", "r²SCAN+rVV10 elastic constants in VASP, 6 runs (98 atoms): 522 to 880 s each on 16 vCPUs (AMD EPYC, Intel Xeon).", "HSE06 levels in VASP, 4 runs (98 atoms): 90 to 146 s each on 16 vCPUs (AMD EPYC, Intel Xeon).", "r²SCAN optical spectrum in VASP, 4 runs (98 atoms): 305 to 1,321 s each on 16 vCPUs (AMD EPYC, Intel Xeon)."]}